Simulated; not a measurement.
{"material": "amorphous Sn₃₈Ga₃₂In₃₀ oxide", "family": "amorphous oxide semiconductors", "design": {"base": "Sn", "second": "In", "second_percent": 30, "third": "Ga", "third_percent": 32, "fourth": null, "fourth_percent": 0}, "nominal_atomic_percent": {"Ga": 11.9, "In": 11.15, "O": 62.83, "Sn": 14.13}, "method": "The learned potential PET-MAD-S 1.6 cooled 6 melts of about 100 atoms (starting temperature 3300 to 4100 K) at 73 to 91 K/ps, with its pressure corrected to DFT's, to 45% of their starting temperature, and then to 300 K in a few ps. r²SCAN+rVV10 then relaxed each glass's atoms and volume at 0 K. Springs kept the hot anions from pairing. So fast a quench leaves more disorder than a real glass has, and the composition may really crystallise or unmix. VASP then calculated the cells in r²SCAN+rVV10 at one k-point, without spin. A cell counts as relaxed if no force is over 0.15 eV/Å. A learned potential proposes how the ions follow a strain or a field, and directions in which it slides are pinned. That can leave one cell's modulus a fifth too high. The moduli are Voigt's averages, an upper bound. Neighbours are counted within 1.32 times the cation's usual distance to its three nearest anions, and their means are over the cations. The mean bond length averages each kind of bond's median. The formation energy is from the elements' crystals and molecules, whose runs had their own cutoff and k-meshes, with no correction. The electrons' responses are plain r²SCAN's. ε∞ is from our DFT code, by perturbation theory on a 3×3×3 mesh, with the cells as VASP had relaxed them. The ions' part of κ is VASP's, with Born charges from a finite field at one k-point. The spectrum is VASP's, of independent electrons on a 3×3×3 mesh, with the empty bands raised by HSE06's shift. Tauc's line is fitted where α is 30,000 to 200,000 per cm, and no gap is given where it ends well below the cells' lowest transitions. The index is at 633 nm, from our DFT code's ε∞, with that spectrum's dispersion.", "check_against_measurements": {"summary": "Against measurements on dense films and bulk glasses of oxides and oxynitrides, this method's mean error, and its root-mean-square error in a change, were: density 1% low and 5% (45 cases); Young's modulus 18% low and 21% (29 cases); index 1% high and 3% (34 cases); dielectric constant κ 3% low and 37% (76 cases); Tauc gap 13% low and 23% (31 cases, and 1 with no value). Over amorphous materials of all sorts, they were 1% high and 2% for 50 bond lengths, and 1% high and 13% for 53 coordination numbers. No formation energy or thermal conductivity was compared. Those cases had ε∞ from VASP's finite field at one k-point, so the index and κ with our DFT code's ε∞ haven't been compared with measurements.", "properties": {"density": {"bar": "met", "least_change_taken_as_resolved": "12%"}, "Young's modulus": {"bar": "missed, with an error in a change of 21% (23% among films), against a bar of 11% and 64% for predicting no change", "least_change_taken_as_resolved": "26%"}, "refractive index": {"bar": "missed, with an error in a change of 4.1% among films, against a bar of 3.5% and 19% for predicting no change", "least_change_taken_as_resolved": "7%"}, "dielectric constant κ": {"bar": "missed, with an error in a change of 37% (45% among films), against a bar of 15% and 90% for predicting no change", "least_change_taken_as_resolved": "57%"}, "mean bond length": {"bar": "missed, with an error in a change of 2.7% among films, against a bar of 2% and 22% for predicting no change", "least_change_taken_as_resolved": "4%"}, "mean coordination number": {"bar": "missed, with an error in a change of 13% (15% among films), against a bar of 10% and 69% for predicting no change", "least_change_taken_as_resolved": "17%"}}}, "density_g_per_cm3": {"mean": 6.308, "standard_error": 0.063, "cells": 6}, "youngs_modulus_gpa": {"mean": 116.541, "standard_error": 6.372, "cells": 6}, "refractive_index": {"mean": 2.082, "standard_error": 0.012, "cells": 4}, "static_dielectric_constant": {"mean": 13.737, "standard_error": 0.624, "cells": 4}, "mean_coordination": {"mean": 5.432, "standard_error": 0.059, "cells": 6}, "mean_bond_length_angstrom": {"mean": 2.049, "standard_error": 0.005, "cells": 6}, "formation_energy_ev_per_atom": {"mean": -1.84, "standard_error": 0.008, "cells": 6}, "reuss_lower_bound_on_youngs_modulus_gpa": 105.058, "neighbours": {"Ga": {"O": {"number": 4.592, "median_distance_angstrom": 1.897}}, "In": {"O": {"number": 5.746, "median_distance_angstrom": 2.16}}, "O": {"Ga": {"number": 0.869, "median_distance_angstrom": 1.897}, "In": {"number": 1.027, "median_distance_angstrom": 2.16}, "Sn": {"number": 1.32, "median_distance_angstrom": 2.062}}, "Sn": {"O": {"number": 5.893, "median_distance_angstrom": 2.062}}}, "notes_on_the_results": {"remarks": ["HSE06's highest filled and lowest empty levels at Γ, which may be a defect's, lie 2.57, 2.26, 2.72, 2.52 eV apart in the cells. It puts the six levels on each side of the gap 1.13 eV further apart, on average, than r²SCAN does.", "No Tauc gap is given, since the fitted line ends below the cells' lowest transitions.", "The cells' own indices are 2.049, 2.107, 2.086, 2.087, and those cells' mean density is 6.326 g/cm³."]}, "run_times": ["melt and quench on the learned potential PET-MAD-S 1.6, 6 runs (97 to 102 atoms): 6,411 to 10,142 s each on 4 vCPUs (AMD EPYC).", "r²SCAN response to a field in our DFT code, 4 runs (97 to 102 atoms): 24 to 35 s each on one H100."]}